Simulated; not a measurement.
{"fragment": "BH2I", "formula": "BH2I", "face": "Mo(321)", "about": "Part of a network of reactions for the thermal atomic layer deposition of Mo on itself. The slab was cut from the crystal at rev-vdW-DF2's lattice (a = 3.149 Å), and is 8.2 Å thick, with its lowest 45% of atoms held. It has narrow (110) terraces, between close-packed steps. In rev-vdW-DF2's tests of this slab with Cl, CO and an adatom, a finer k-mesh than the energies' moved an energy of adsorption by up to 0.02 eV (0.9%), a wider cell (where the site was the same) by 0.010 eV (0.5%), and more held layers by 0.007 eV (0.4%), where the percentages are of those energies' mean size.", "method": "Plane-wave PAW DFT. rev-vdW-DF2 made the structures and vibrations, from starts that learned potentials proposed, and r²SCAN+rVV10, optB88-vdW and RPBE are single points on those structures. optB88-vdW is close kin to rev-vdW-DF2, so their agreement shows little, and RPBE has no dispersion, so it binds large fragments too weakly. A star marks what is adsorbed. Each fragment is alone in its cell on a clean face, where a film that grows is crowded and rough. Energies are electronic, with no zero-point energy unless they say so. The slab is Mo66, with its lowest 30 atoms held, in a cell of 1.11 nm² by 22.5 Å, with a dipole correction. Its k-mesh is 2×2 shifted for structures and 3×3 for energies, which are extrapolated from a Gaussian smearing of 0.2 eV. Each energy had a search for lower electronic states. rev-vdW-DF2's also tested for a magnet, and the other methods have spin only where it found one. Free molecules and solids were relaxed in rev-vdW-DF2 too, in cells and meshes of their own, and each method has one cutoff for them and the slab. Atoms count as bonded within 1.22 times the sum of their covalent radii plus 0.1 Å, and hollows of different stacking aren't told apart. Wavenumbers are with the slab held still, so by the reduced mass the stretch of a bond to one of its atoms is too low, by up to about half where that atom is much the lighter.", "search": "The learned potential PET-MAD relaxed 40 starts, which were made by docking it at random sites. It then tried 16 changes to the lowest. Another learned potential relaxed 96 more starts. DFT relaxed 2 of the proposed structures.", "known_errors": ["Against 9 binding energies of H, O and small molecules on Ru, Rh and Ir, derived from measurements, the mean absolute error was 0.33 eV (29% of the mean size) in rev-vdW-DF2, 0.49 (43%) in r²SCAN+rVV10, 0.33 (29%) in optB88-vdW and 0.29 (25%) in RPBE. In rev-vdW-DF2, all of them were too strong. RPBE's error is mostly that of NH₃ and two alkanes, which it binds too weakly or not at all. In rev-vdW-DF2, 7 differences between them of over 0.2 eV (0.61 on average) were 25% off, and 100% had the right sign. So rev-vdW-DF2 missed our pass mark (0.2 eV and 25%, with differences under 50% off and 85% right in sign). Trends between faces are barely tested. No measured case had a halogen, a precursor or a large ligand, or was on Mo or a compound.", "A random 75 early fragments were searched again, about three times as hard and from another seed. In rev-vdW-DF2 that found a state over 0.1 eV lower (3% of a mean formation energy) in 6 of them, by at most 0.8 eV. The larger ones among them had had about 50 to 65 starts on PET-MAD, where later ones have 112."], "first_starts_that_became_something_else_on_PET-MAD": {"BH2* + I*": 38, "BH* + H* + I*": 1}, "adsorption_energy_eV": {"reaction": "BH2I(g) → BH2I*", "rev-vdW-DF2": -3.35, "r²SCAN+rVV10": -3.64, "optB88-vdW": -3.18, "RPBE": -2.36, "range": "1.28 eV, 41% of their mean size (0.46 eV without RPBE)", "signs": "agree"}, "formation_energy_eV": {"reaction": "BH3(g) + HI(g) → BH2I* + H2(g)", "rev-vdW-DF2": -4.05, "r²SCAN+rVV10": -4.34, "optB88-vdW": -3.88, "RPBE": -3.02, "range": "1.32 eV, 35% of their mean size (0.46 eV without RPBE)", "signs": "agree"}, "desorption": {"about": "Whole, by detailed balance with an ideal gas, assuming that every collision sticks with no barrier, on 15 sites a nm². It may react sooner. The adsorbate's atoms vibrate harmonically on a rigid slab, with imaginary modes and those under 50 cm⁻¹ raised to that, which understates the entropy of what is loosely bound.", "°C": [200, 300, 400], "rev-vdW-DF2_zero_point_change_on_adsorbing_eV": 0.01, "free_energy_of_adsorption_at_10_Pa_eV": {"rev-vdW-DF2": [-2.09, -1.83, -1.57], "r²SCAN+rVV10": [-2.38, -2.12, -1.86], "optB88-vdW": [-1.92, -1.66, -1.4], "RPBE": [-1.09, -0.84, -0.58]}, "log10_rate_constant_per_s": {"rev-vdW-DF2": [-18.4, -12.3, -8.0], "r²SCAN+rVV10": [-21.5, -14.8, -10.2], "optB88-vdW": [-16.6, -10.8, -6.8], "RPBE": [-7.8, -3.6, -0.6], "range": [13.7, 11.2, 9.6], "range_without_RPBE": [4.9, 4.0, 3.4]}}, "in_rev-vdW-DF2": {"bonded": "B to 3 Mo; H to 1 Mo (×2); I to 2 Mo", "bonds_to_the_slab_Å": {"B1–Mo(s)": [2.24, 2.27, 2.59], "H2–Mo(s)": [2.02], "H3–Mo(s)": [1.97], "I4–Mo(s)": [2.83, 2.85]}, "own_bonds_Å": {"B1–H2": 1.27, "B1–H3": 1.27, "B1–I4": 2.44}, "bader_charge_e": -0.82, "bader_charges_e": {"B1": 0.56, "H2": -0.54, "H3": -0.55, "I4": -0.29}, "work_function_eV": {"clean": 4.45, "with_it": 4.34}, "d_band_centre_of_the_bonded_atoms_when_clean_eV": -0.19, "largest_move_of_a_slab_atom_Å": 0.09, "wavenumbers_cm-1": "37 67 107 201 360 410 526 777 1012 1174 1988 2062", "poses_and_their_eV_above_it_on_the_structures_mesh": [["B to 3 Mo; H to 1 Mo (×2); I to 2 Mo", 0.0], ["B to 3 Mo; H to 1 Mo (×2); I to 1 Mo", 0.51]], "structure_Å": "B1 0.00 0.00 1.06; H2 -0.99 0.48 1.69; H3 0.56 -0.97 1.66; I4 1.62 1.72 1.68; Mo(s) 0.11 0.68 -1.44; Mo(s) -1.98 -0.09 0.03; Mo(s) 0.15 -2.02 0.04; Mo(s) 3.09 1.20 -0.71; Mo(s) 1.10 3.16 -0.70"}, "run_times": ["a search for a fragment's poses with the learned potential PET-MAD (70 atoms): 133 s on 16 vCPUs (Intel Xeon).", "relaxations with a learned potential, and not DFT (70 atoms): 20 s on one shared H100.", "rev-vdW-DF2 relaxation of a slab, 3 runs (66 to 70 atoms): 29 to 354 s each on 16 vCPUs (AMD EPYC, Intel Xeon).", "rev-vdW-DF2 single point on a slab, with a search for lower electronic states, 3 runs (66 to 70 atoms): 15 to 878 s each on 16 vCPUs (AMD EPYC, Intel Xeon).", "r²SCAN+rVV10 single point on a slab, with a search for lower electronic states, 2 runs (66 to 70 atoms): 109 to 208 s each on 16 vCPUs (AMD EPYC).", "optB88-vdW single point on a slab, with a search for lower electronic states, 2 runs (66 to 70 atoms): 31 to 127 s each on 16 vCPUs (AMD EPYC, Intel Xeon).", "RPBE single point on a slab, with a search for lower electronic states, 2 runs (66 to 70 atoms): 29 to 37 s each on 16 vCPUs (AMD EPYC).", "rev-vdW-DF2 force constants of an adsorbate by finite differences in the DFT code (70 atoms): 333 s on 16 vCPUs (AMD EPYC)."]}